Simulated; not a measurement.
{"title": "Diffusion of Zn through HfC, by C vacancies", "series": ["Guests in HfC, on the C site", "Zn in conducting carbides, on a non-metal's site"], "method": "Plane-wave PAW DFT in our DFT code, in a neutral periodic cell of the ideal crystal, of fixed size, at 0 K, with no zero-point energy or spin–orbit coupling. The learned potentials PET-MAD-S 1.6 and PET-OMat-S 1.0 proposed starting structures, and give none of the values. r²SCAN relaxed them with quicker settings: a 2×2×2 k-mesh, a smearing of 0.2 eV, coarser grids, larger cores for a host's late metals, and plane waves that fade out around 390 eV. r²SCAN's energies are single points at those structures, on a 5×5×5 mesh (interpolated from a coarser one) with that cutoff at 390 eV and a search for lower electronic and magnetic states, and are extrapolated from a smearing of 0.1 eV to none. PBEsol, RPBE and optB86b-vdW gave single points on the coarse mesh, with spin only where r²SCAN has moments and with those structures stretched to each one's own lattice, and take r²SCAN's correction for the mesh.", "search": "As the barrier was high, each potential led a search of its own. In the one that is kept, the potential found 5 forms and tried 49 paths between them. Over both, r²SCAN made 14 relaxations, screened the saddles that could matter by single points, and made 5 climbing-image elastic bands, from bent starts. No saddle's vibrations were calculated. The search allows one vacancy, within 6.0 Å of the guest, and at most one host atom on a wrong site, so it leaves out clusters of vacancies. This is diffusion through the perfect lattice, while in a real film grain boundaries are often much faster.", "definitions": "The migration barrier is the highest saddle of the lowest path found on which the guest can travel without end, over the defect's lowest form. The pair has to travel as a whole, so the vacancy must also get round the guest, or leave it and come back. A binding energy is positive where the two attract. The activation energies are the highest saddle over the lone guest on its site, with and without the cost of making the vacancy, and hold at low temperature while few guests are paired. But where a vacancy costs less than the binding energy, most guests on these sites are paired in equilibrium, so the one with equilibrium vacancies counts from the pair, and equals the migration barrier. Clusters aren't allowed for. A guest that prefers another sort of site has to pay that difference too. A removed host atom goes to a reservoir at either of two limits. Each is where the host meets that pure element (hexagonal close-packed Hf; diamond) or, if that comes first, where the other element's vacancies cost nothing. Each method has its own limits, which are named as in r²SCAN. These are outer bounds, which ignore antisites, the host's other compounds and any that the guest would form. A relaxation volume is by how much the defect would swell a free crystal, and directions are on the conventional cell's three axes.", "known_errors": "Against measurements, the main method's activation energies with equilibrium vacancies, taken at a pure element's chemical potential or midway between the two and not at these records' narrower limits, were 51% off on average (2.25 eV, and at worst 101% too high, for Mo in MoSi₂) for 10 cases in TiC, ZrC, NbC, NiAl, MoSi₂, TiSi₂, CoSi₂ and TiN, and 9 were too high. That misses our mark for the values. The other functionals erred alike. The cell's size and the search's limits explain a part. The rest, which wasn't tested, is probably that real samples are off stoichiometry, and diffuse by clusters of defects or along boundaries. So diffusion in a real film may be many decades faster. The barrier wasn't checked apart from the other terms. In tests, a final mesh 1.6 times as dense moved 9 barriers by 0.01 eV on average (0.4% of their size, and 0.03 eV at most), and 21 vacancies' formation energies by 0.03 eV on average (1.4% of their size, and 0.13 eV at most). Cells of twice the size moved 14 barriers by 0.09 eV on average (3.0% of their size, and 0.39 eV at most), and 12 vacancies' formation energies by 0.07 eV on average (2.3% of their size, and 0.29 eV at most). VASP in our DFT code's place moved 7 barriers by 0.01 eV on average (0.3% of their size, and 0.02 eV at most), and 4 vacancies' formation energies by 0.01 eV on average (0.3% of their size, and 0.02 eV at most). The search can miss a lower path or form. Of 53 routes that a test searched again, twice as hard and with other potentials, 4 ended with a saddle or a resting form over 0.1 eV lower, and 2 with one that much higher, by up to 23% of the barrier. Binding energies are less sure in proportion. The denser mesh moved 7 of them by 0.03 eV on average (9% of their size, and 0.06 eV at most), and the larger cells moved 10 by 0.04 eV (10%, and 0.14 eV at most).", "host": {"name": "HfC", "structure": "rock salt", "space_group": "Fm-3m (225)", "r²SCAN lattice constants, Å": [4.641, 4.641, 4.641], "r²SCAN bulk modulus, GPa": 245, "supercell": "128 sites, at least 13.13 Å from their images", "formation energy, eV per atom": {"r²SCAN": -1.14, "PBEsol": -1.0, "RPBE": -0.97, "optB86b-vdW": -1.05}, "r²SCAN mean Bader charges, e": {"Hf": 2.07, "C": -2.07}, "r²SCAN chemical potentials, in eV from the pure elements'": {"Hf-rich (where C vacancies cost nothing)": {"Hf": -0.84, "C": -1.44}, "C-rich": {"Hf": -2.28, "C": 0.0}}}, "values": {"migration barrier, eV": {"r²SCAN": 3.56, "PBEsol": 3.38, "RPBE": 3.26, "optB86b-vdW": 3.47}, "vacancy's formation energy, eV": {"against pure C": {"r²SCAN": 1.44, "PBEsol": 1.22, "RPBE": 1.12, "optB86b-vdW": 1.42}, "Hf-rich (where C vacancies cost nothing)": {"r²SCAN": 0.0, "PBEsol": 0.0, "RPBE": 0.0, "optB86b-vdW": 0.0}, "C-rich": {"r²SCAN": 1.44, "PBEsol": 1.22, "RPBE": 1.12, "optB86b-vdW": 1.42}}, "activation energy with equilibrium vacancies, eV": {"Hf-rich (where C vacancies cost nothing)": {"r²SCAN": 3.56, "PBEsol": 3.38, "RPBE": 3.26, "optB86b-vdW": 3.47}, "C-rich": {"r²SCAN": 4.87, "PBEsol": 4.49, "RPBE": 4.25, "optB86b-vdW": 4.78}}, "binding energy of the lowest pair, eV": {"r²SCAN": 0.13, "PBEsol": 0.11, "RPBE": 0.12, "optB86b-vdW": 0.11}, "activation energy at a fixed concentration of vacancies, eV": {"r²SCAN": 3.43, "PBEsol": 3.27, "RPBE": 3.13, "optB86b-vdW": 3.36}, "r²SCAN binding energy of a pair 5.68 Å apart, eV": 0.13, "the path's highest hop that moves the guest": {"in which": "the guest moves 3.15 Å", "its top over the lowest pair, eV": {"r²SCAN": 1.9, "PBEsol": 2.08, "RPBE": 1.93, "optB86b-vdW": 2.15}}, "directions": "That barrier is for travel in all three dimensions.", "agreement": "r²SCAN, PBEsol, RPBE and optB86b-vdW put the migration barrier from 3.26 to 3.56 eV, a spread of 8% of r²SCAN's value."}, "rates": {"about": "Each is log₁₀ of a rate in s⁻¹, as ν exp(−E/kT) with that functional's energy. ν is 18 THz, the frequency in a sine-shaped well of the limiting hop's r²SCAN height, length and mass. That leaves out the entropy and the number of equivalent hops, which can add two or more decades, and an error of 0.1 eV is 0.75 decades at 400 °C.", "one pair's passages over the highest saddle": {"100 °C": {"r²SCAN": -34.8, "PBEsol": -32.4, "RPBE": -30.7, "optB86b-vdW": -33.6}, "400 °C": {"r²SCAN": -13.4, "PBEsol": -12.1, "RPBE": -11.1, "optB86b-vdW": -12.7}, "800 °C": {"r²SCAN": -3.5, "PBEsol": -2.6, "RPBE": -2.0, "optB86b-vdW": -3.1}}}, "the lowest form, in r²SCAN": {"form": "The guest is on a site of C, 0.01 Å from its centre. Empty site: C (5.7 Å from the guest).", "guest's nearest atoms' distances, Å": {"Hf": [2.52, 2.52, 2.53, 2.53, 2.53, 2.53], "C": [3.28]}, "guest's moment, μB": 0.0, "relaxation volume, Å³": 11.8, "atoms around the guest (x y z from it, Å)": "Hf 0.01 0.01 2.52; Hf 0.00 -2.52 -0.01; Hf -2.52 0.00 -0.01; Hf 2.53 -0.01 -0.03; Hf -0.01 2.53 -0.03; Hf 0.00 0.00 -2.53; C 0.00 -2.32 2.31; C -2.32 0.00 2.31; C 2.32 2.32 0.01; C -2.32 -2.32 -0.01; C 2.32 0.01 2.32; C 0.01 2.32 2.32; C 0.00 -2.32 -2.33; C 2.32 -2.33 -0.01; C -2.32 0.00 -2.33; C -2.33 2.33 -0.01; C 2.32 0.00 -2.34; C 0.00 2.32 -2.34"}, "the highest saddle, in r²SCAN": {"on a hop in which": "an atom of C moves 2.1 Å", "that atom's nearest atoms' distances, Å": {"Zn": [2.08], "C": [2.14], "Hf": [2.14, 2.14, 2.18, 2.71]}, "guest's nearest atoms' distances, Å": {"C": [2.08], "Hf": [2.48, 2.51, 2.51, 2.53, 2.57, 2.57]}, "guest's Bader charge, e": -0.64, "guest's Bader volume, Å³": 15.1, "guest's moment, μB": 0.0, "relaxation volume, Å³": 17.1, "atoms around the guest (x y z from it, Å)": "C -0.79 -1.40 1.32; Hf 0.06 0.24 2.47; Hf -2.50 0.10 -0.15; Hf 0.10 -2.49 -0.29; Hf 2.53 0.11 -0.10; Hf 0.01 2.57 -0.08; Hf 0.02 0.09 -2.57; C -2.26 -2.19 -0.03; C 2.29 0.09 2.25; C 2.33 -2.23 -0.08; C -2.32 0.09 -2.37; C 0.00 2.43 2.26; C 0.02 -2.24 -2.46; C -2.31 2.40 -0.07; C 2.34 2.41 -0.08; C 2.34 0.10 -2.41; C 0.01 2.42 -2.40"}, "path": {"about": "Energies here are r²SCAN's with the quicker settings, over form A, which is the lowest with the final ones. These hops can be repeated without end, and each round advances the guest by 1.64 Å along [1 -1 0] on average.", "forms": {"A": {"energy, eV": 0.0, "form": "The guest is on a site of C, 0.01 Å from its centre. Empty site: C (5.7 Å from the guest)."}, "B": {"energy, eV": 0.12, "form": "The guest is on a site of C, 0.06 Å from its centre. Empty site: C (3.2 Å from the guest)."}, "C": {"energy, eV": 2.82, "form": "The guest is on a site of C, 0.07 Å from its centre. Empty or shared sites: C (3.3 Å from the guest), C (3.3 Å from the guest). An atom of C (2.0 Å from the guest) lies off the sites, 1.51 Å from an atom of C."}}, "hops": [{"from": "B", "to": "C", "in which": "an atom of C moves 2.1 Å", "top, eV": 3.62}, {"from": "C", "to": "B", "in which": "an atom of C moves 2.1 Å", "top, eV": 3.62}, {"from": "B", "to": "B", "in which": "the guest moves 3.15 Å", "top, eV": 1.94}]}, "run_times": ["r²SCAN relaxation of the perfect supercell, in our DFT code (128 atoms): 133 s on 16 vCPUs (AMD EPYC).", "r²SCAN single points at the full cutoff, on the fine mesh with a search for lower electronic states, and on the coarse mesh, in our DFT code, 2 runs (127 to 128 atoms): 614 to 695 s each on 32 vCPUs (AMD EPYC).", "single points in PBEsol, RPBE, optB86b-vdW, in our DFT code, 2 runs (127 to 128 atoms): 283 to 339 s each on 8 vCPUs (AMD EPYC).", "relaxations of a reference crystal or molecule in each functional, in our DFT code, 8 runs (2 to 8 atoms): 4 to 20 s each on 8 vCPUs (AMD EPYC).", "a search for forms and paths with the learned potential PET-OMat-S 1.0, which only proposes structures (127 atoms): 1,005 s on 8 vCPUs (AMD EPYC).", "a stretch of the search for the lowest path, which is many r²SCAN relaxations and elastic bands, in our DFT code, 2 runs (127 atoms): 94 to 121 s each on one H100.", "a search for forms and paths with the learned potential PET-MAD-S 1.6, which only proposes structures (127 atoms): 1,074 s on 8 vCPUs (AMD EPYC).", "r²SCAN single points at the full cutoff, on the fine mesh with a search for lower electronic states, and on the coarse mesh, in our DFT code, 4 runs (127 to 128 atoms): 37 to 59 s each on one H100.", "single points in PBEsol, RPBE, optB86b-vdW, in our DFT code, 2 runs (127 to 128 atoms): 13 to 26 s each on one H100.", "a search for single sites' forms with the learned potential PET-OMat-S 1.0, which only proposes structures, 2 runs (127 to 128 atoms): 66 to 535 s each on 4 vCPUs (AMD EPYC).", "r²SCAN relaxations of one site, in our DFT code, 2 runs (127 to 128 atoms): 105 to 212 s each on 8 vCPUs (AMD EPYC, AMD EPYC 9755)."]}